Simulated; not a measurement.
{"formula": "ScMn6Ge6", "space_group": "P6/mmm", "property": "magnetic ground state among collinear orders", "method": {"name": "r²SCAN", "program": "dft", "known_error": "On metals of V to Ni other than oxides and halides in our tests, it told rightly whether a magnet has a net moment or is an antiferromagnet in 82 of 96, made strong magnets' net moments 14% too large on average, and gave moments to 13 of 22 that have no magnetic order. Its competing phases and elements may have used one too. Put on one zero, their energies agreed within 0.13 meV per atom in nine of ten, but about one magnetic run in fifty ended in another state."}, "notes": ["The moments are spins alone, and a site's is that within a sphere whose radius is about 0.4 of its atom's shortest bond.", "A label such as Ge2 counts that element's sites, in the structure's order.", "r²SCAN can give a metal moments that are too large, or that the real one lacks, and can choose the wrong order."], "caution": "Some of these results are doubtful; see the notes after them.", "structure": {"cell": {"a": 5.125, "c": 8.086}, "sites": [["Sc", "1a", 0, 0, 0], ["Mn", "6i", 0.5, 0, 0.2502], ["Ge", "2c", "1/3", "2/3", 0], ["Ge", "2d", "1/3", "2/3", 0.5], ["Ge", "2e", 0, 0, 0.3388]], "relaxed_in": "r²SCAN", "starting_structure": "a measured one from the Crystallography Open Database"}, "values": {"magnetic_order": "antiferromagnetic", "kind_of_order_is_decided_in_this_method": true, "net_moment_μB_per_formula_unit": 0.0, "site_moments_μB": {"Mn": [2.42, -2.42], "Ge2": [0.14, -0.14], "Ge3": [0.15, -0.15]}, "list_of_orders": [{"order": "the ground state's order (spins opposed in none of the Mn–Mn pairs at 2.55 Å and half at 4.06 Å)", "energy_meV_per_magnetic_atom": -13.6}, {"order": "parallel spins", "energy_meV_per_magnetic_atom": 0}, {"order": "spins opposed in none of the Mn–Mn pairs at 2.55 Å and all at 4.06 Å", "energy_meV_per_magnetic_atom": 45}, {"order": "spins opposed in 1/3 of the Mn–Mn pairs at 2.55 Å and 1/3 at 4.06 Å", "energy_meV_per_magnetic_atom": 97}]}, "measured": ["The measured magnetic order is antiferromagnetic, in an incommensurate double cone, at 1.5 K, by neutron diffraction, on a powder (Schobinger-Papamantellos et al., Journal of Magnetism and Magnetic Materials, 2014).", "The measured ordered moment of its Mn atoms is 2.12 μB, at 1.5 K, by neutron diffraction, on a powder (Schobinger-Papamantellos et al., Journal of Magnetism and Magnetic Materials, 2014).", "A real order can be non-collinear, or repeat over a longer distance than any of the few arrangements that are calculated.", "An ordered moment that is measured by neutrons includes the orbital part, and in an antiferromagnet is lowered by zero-point fluctuations of the spins, while a calculated one is the spin within a sphere."], "ground_state": {"method": "r²SCAN", "program": "dft", "energy_above_hull_meV_per_atom": 3}, "notes_on_the_results": {"notes": ["By their coarse meshes of k-points, the list's energies can be several meV off.", "Spins are parallel out to 2.56 Å, and opposed in half of the Mn–Mn pairs at 4.04 Å and in none at 4.44 Å. The spins form (001) layers 4.0 Å apart, two up and two down.", "This is the lowest state found from 20 collinear starts. The list's distances and energies, per Mn, are from rougher runs with fewer k-points, on the structure relaxed from parallel spins. With the two compared states relaxed and with the full k-points, this state lies 14.9 meV per Mn below parallel spins. The list leaves out further states, from +36 up."]}}